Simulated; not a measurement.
{"step": "Cu(acac)2* → Cu(acac)* + acac*", "covered_by": "Cu*, 40 in the cell, or 21.9 a nm²", "abbreviations": {"acac": "acetylacetonate, C5H7O2"}, "face": "θ-CuAl₂(001)", "about": "Part of a network of reactions for the thermal atomic layer deposition of CuAl2 on itself. The slab was cut from the crystal at rev-vdW-DF2's lattice (a = 6.044, c = 4.870 Å), and is 7.1 Å thick, with its lowest 55% of atoms held and Al outermost. In rev-vdW-DF2 it had the lowest surface energy of 29 endings of 9 low-index faces that aren't polar, each in its smallest cell, at chemical potentials midway between those of the film's equilibria with its two neighbouring solids. In rev-vdW-DF2's tests of this slab with Cl, CO and an adatom, a finer k-mesh than the energies' moved an energy of adsorption by up to 0.07 eV (5.8%), a wider cell (where the site was the same) by 0.02 eV (1.8%), and more held layers by 0.10 eV (8.0%), where the percentages are of those energies' mean size. The film is taken to be this form of the crystal, though it may grow in another, or be amorphous.", "method": "Plane-wave PAW DFT in our DFT code. rev-vdW-DF2 made the structures and vibrations, from starts that learned potentials proposed, and r²SCAN+rVV10, optB88-vdW and RPBE are single points on those structures. optB88-vdW is close kin to rev-vdW-DF2, so their agreement shows little. RPBE has no dispersion, so it binds large fragments too weakly, to the slab and to each other. A star marks what is adsorbed. Energies are electronic, with no zero-point energy unless they say so. PET-MAD ran with D3 dispersion. The slab is Al80Cu30, with its lowest 60 atoms held, in a cell of 1.83 nm² by 27.5 Å, with a dipole correction. Its k-mesh is 2×2 shifted for structures and 3×3 for energies, which are extrapolated from a Gaussian smearing of 0.2 eV. Each energy had a search for lower electronic states. rev-vdW-DF2's also tested for a magnet, and the other methods have spin only where it found one. In a bond or a structure the slab's atoms are marked (s) and the layer's (l), and z is from the slab's highest atom under the layer alone. Atoms count as bonded within 1.22 times the sum of their covalent radii plus 0.1 Å, and hollows of different stacking aren't told apart. Wavenumbers are with the slab held still, so by the reduced mass the stretch of a bond to one of its atoms is too low, by up to about half where that atom is much the lighter. The layer is held still too, so the stretch of a heavy atom's bond to one of its light atoms can be several times too low. The layer serves as the surface. Its atoms stay near their places in the lowest arrangement found in which all touch the slab, and none of the slab's moves by over about 1.8 Å. Each energy is taken against that layer alone. Whatever the equation names is added to the whole layer. Whether such a layer would form, or last at a process's temperature, isn't tested here. Each reactant and product is at its lowest found, in a cell of its own with the whole layer. But Cu(acac)2* was sought by landing the free molecule, so a lower form may lie behind a barrier. A path may pass through such a form, and the values still count from the given one.", "the_layer_alone_in_rev-vdW-DF2": {"copies_by_their_bonds": {"Cu to 1 Al": 15, "Cu to 4 Al": 12, "Cu to 6 Al and 2 Cu": 3, "Cu to 2 Al": 3, "Cu to 3 Al and 1 Cu": 2, "Cu to 3 Al": 2, "Cu to 7 Al and 2 Cu": 1, "Cu to 6 Al and 1 Cu": 1, "Cu to 6 Al": 1}, "contacts_of_bonding_length_between_copies": {"Cu–Cu": 100}, "it_rebuilds_the_face": "It moves atoms of the slab by up to about 1.6 Å."}, "search": "The learned potential PET-MAD began 32 scans, and refined the lowest. Another search began from a low pose of Cu(acac)2* that DFT had relaxed. DFT tried only the lowest few paths, and a lower one may exist. Moves between sites are taken to be faster than the step.", "known_errors": ["Against 15 barriers of small molecules on Ru, Rh, Ir and NiAl, derived from measurements (three are those of functionals that match molecular beams, one of them RPBE), the mean absolute error was 0.41 eV (46% of the mean size) in rev-vdW-DF2, 0.50 (55%) in r²SCAN+rVV10, 0.35 (39%) in optB88-vdW and 0.16 (18%) in RPBE. On average rev-vdW-DF2 put the 7 from the gas 0.56 eV (77%) too low, the 5 splittings on the surface 0.29 eV (31%) too low and the 3 recombinations 0.28 eV (22%) too high. In rev-vdW-DF2, 29 differences between them of over 0.2 eV (0.87 on average) were 58% off, and 86% had the right sign. So rev-vdW-DF2 missed our pass mark (0.2 eV and 25%, with differences under 50% off and 85% right in sign). RPBE met it. Trends between faces are barely tested. No measured case had a halogen, a precursor or a large ligand, or was on Mo or a silicide.", "In all 26 whole reactions that were checked against tabulated enthalpies (of metal halides, carbonyls and RuO₄), all four methods put the way from the gaseous precursor to the film too far uphill, by a mean 1.6 to 1.9 eV a molecule (47% to 57% of the mean size). Their spread doesn't show this error, and how it's shared among the steps is unknown.", "That check is of clean faces. Among spectators only two values were checked, water's binding among O on Ru and CO's barrier to burning among O on Rh (with 0.44 of a layer, against the measured 0.5), and the mean absolute error was 0.18 eV (20% of the mean size) in rev-vdW-DF2, 0.33 (37%) in r²SCAN+rVV10, 0.18 (21%) in optB88-vdW and 0.27 (30%) in RPBE. These are too few for a pass.", "A lower arrangement may exist. A fragment that is no step's reactant has seldom had such a start.", "Of 161 random states and tops on covered faces, a search twice as long from another seed found one lower by over 0.1 eV for 29 (18%), by 1.12 eV at most, and only a higher one for 25. It found one for 1 of the 2 that had none.", "In 14 random cases with no spin in the narrower cells, VASP's r²SCAN+rVV10 gave the saddles' heights over their two ends within 0.008 eV of this program's on average (1.0% of their mean size), and 0.04 eV at worst."], "outcome": "The top is a saddle that was converged on DFT's forces, with a negative curvature along its mode. DFT relaxations from its two sides gave the structures before and after it. Those could stop at 0.05 eV/Å, so either may be a shelf and no true minimum.", "top_above_the_reactants_eV": {"covered": {"rev-vdW-DF2": 0.38, "r²SCAN+rVV10": 0.62, "optB88-vdW": 0.24, "RPBE": -0.06, "range": "0.68 eV, 209% of their mean size (0.38 eV without RPBE)"}, "clean": {"rev-vdW-DF2": 0.43, "r²SCAN+rVV10": 0.55, "optB88-vdW": 0.45, "RPBE": 0.27}}, "top_above_the_free_molecule_eV": {"covered": {"rev-vdW-DF2": -3.08, "r²SCAN+rVV10": -3.65, "optB88-vdW": -3.32, "RPBE": -0.9, "range": "2.75 eV, 100% of their mean size (0.57 eV without RPBE)", "signs": "agree"}, "clean": {"rev-vdW-DF2": -4.19, "r²SCAN+rVV10": -4.18, "optB88-vdW": -4.51, "RPBE": -1.93}}, "rise_of_the_top_from_the_clean_face_eV": {"rev-vdW-DF2": 1.11, "r²SCAN+rVV10": 0.53, "optB88-vdW": 1.19, "RPBE": 1.03, "range": "0.66 eV, 68% of their mean size (0.66 eV without RPBE)", "signs": "agree"}, "rates": {"about": "By transition-state theory, at kT/h over the highest in free energy of the top and the two sides, with no tunnelling, diffusion or count of equivalent paths. Where two fragments meet, a constant is per site, and is to be multiplied by both coverages. The adsorbate's atoms vibrate harmonically on a rigid slab, with imaginary modes and those under 50 cm⁻¹ raised to that, which understates the entropy of what is loosely bound. They leave out the layer's own vibrations and the entropy of its arrangements. The products apart have no energy here, so no rise to them is counted.", "°C": [200, 300, 400], "forward": {"rev-vdW-DF2_zero_point_change_to_the_top_eV": 0.01, "rev-vdW-DF2_prefactor_over_the_top_at_300_°C_per_s": "2.3e+13", "log10_rate_constant_per_s": {"rev-vdW-DF2": [9.2, 10.0, 10.5], "r²SCAN+rVV10": [6.6, 7.8, 8.7], "optB88-vdW": [10.7, 11.2, 11.5], "RPBE": [13.0, 13.1, 13.1], "range": [6.4, 5.3, 4.4], "range_without_RPBE": [4.1, 3.4, 2.8]}}, "from_the_gas": {"about": "Of an ideal gas that is trapped at every collision, and then either leaves or takes this step, on 15 sites a nm².", "collisions_per_site_and_s_at_10_Pa": [5000.0, 4500.0, 4200.0], "log10_chance_per_collision": {"rev-vdW-DF2": [0.0, 0.0, 0.0], "r²SCAN+rVV10": [0.0, 0.0, 0.0], "optB88-vdW": [0.0, 0.0, 0.0], "RPBE": [0.0, 0.0, -0.1], "range": [0.0, 0.0, 0.1], "range_without_RPBE": [0.0, 0.0, 0.0]}}}, "in_rev-vdW-DF2": {"apart": {"Cu(acac)2*": "Cu to 5 Cu; O to 1 Cu (×3); C to 1 Cu (×2)"}, "along_the_path": {"before": {"eV_against_the_top_on_the_structures_mesh": -0.07, "parting_Cu1–O7_Å": 2.15, "bonded": "Cu to 4 Cu; O to 1 Cu (×3); O to 2 Cu"}, "top": {"eV_against_the_top_on_the_structures_mesh": 0.0, "parting_Cu1–O7_Å": 2.56, "bonded": "Cu to 5 Cu; O to 1 Cu (×3); O to 2 Cu"}, "after": {"eV_against_the_top_on_the_structures_mesh": -0.04, "parting_Cu1–O7_Å": 3.18, "bonded": "Cu to 5 Cu; O to 2 Cu (×2); O to 1 Cu (×2)"}}, "at_the_top": {"bonds_to_the_slab_Å": {"Cu1–Cu(l)": [2.46, 2.55, 2.65, 2.65, 2.82], "O7–Cu(l)": [2.08], "O15–Cu(l)": [2.01, 2.12], "O21–Cu(l)": [2.02], "O29–Cu(l)": [2.08]}, "own_bonds_Å": {"C2–C6": 1.5, "C6–O7": 1.29, "C6–C8": 1.41, "C8–C10": 1.4, "C10–C11": 1.5, "C10–O15": 1.29, "C16–C20": 1.5, "Cu1–O21": 2.13, "C20–O21": 1.29, "C20–C22": 1.4, "C22–C24": 1.41, "C24–C25": 1.5, "Cu1–O29": 2.1, "C24–O29": 1.29}, "bader_charge_e": -0.95, "bader_charges_e": {"Cu1": 0.44, "C2": 0.01, "C6": 0.75, "O7": -1.15, "C8": -0.05, "C10": 0.74, "C11": 0.01, "O15": -1.16, "C16": 0.01, "C20": 0.74, "O21": -1.16, "C22": -0.06, "C24": 0.75, "C25": 0.01, "O29": -1.16}, "work_function_eV": {"the_layer_alone": 4.73, "with_it": 3.71}, "wavenumbers_cm-1": "48i 33 36 46 57 62 70 74 80 106 108 112 113 126 138 141 144 156 163 165 180 184 209 255 264 386 388 414 423 507 523 533 536 630 632 637 644 775 788 919 920 923 928 998 999 1004 1005 1005 1006 1013 1015 1178 1179 1249 1251 1335 1338 1340 1344 1345 1347 1410 1413 1414 1414 1419 1422 1426 1429 1501 1505 1511 1513 2921 2923 2930 2938 2986 2986 2987 2994 3041 3043 3046 3046 3103 3104", "structure_Å": "Cu1 0.00 0.00 2.70; C2 2.67 -0.09 5.79; H3 3.23 0.68 5.22; H4 1.65 0.32 5.95; H5 3.15 -0.26 6.75; C6 2.57 -1.33 4.94; O7 2.00 -1.17 3.80; C8 3.12 -2.54 5.41; H9 3.67 -2.50 6.35; C10 3.09 -3.77 4.74; C11 3.89 -4.94 5.24; H12 4.35 -4.75 6.22; H13 3.26 -5.84 5.29; H14 4.69 -5.14 4.51; O15 2.39 -3.98 3.68; C16 -1.10 2.74 6.03; H17 -1.82 3.39 5.52; H18 -0.13 3.27 6.02; H19 -1.42 2.58 7.07; C20 -0.98 1.45 5.26; O21 -0.47 1.55 4.08; C22 -1.44 0.25 5.82; H23 -1.78 0.28 6.86; C24 -1.62 -0.96 5.13; C25 -2.29 -2.12 5.81; H26 -2.52 -1.93 6.86; H27 -3.22 -2.37 5.26; H28 -1.64 -3.01 5.72; O29 -1.29 -1.15 3.90; Cu(l) 1.47 -0.50 0.67; Cu(l) -0.51 -2.06 1.10; Cu(l) 1.04 1.91 1.17; Cu(l) -1.17 2.56 2.49; Cu(l) -1.24 0.49 0.63; Cu(l) 1.66 -2.56 2.29; Cu(l) 2.43 -5.24 2.12; Cu(l) -2.60 -1.27 2.29"}}, "notes": ["On the clean face, the Cu–O distance is already 2.24 Å in the minimum before the saddle, which is past what counts as a bond. ", "The two faces' tops are bound in unlike ways, so their difference includes a change of path.", "Where a top lies below the reactants or the products, the barrier is only the rise to the higher of those."], "doubts": ["Some of these results are doubtful; see the notes after them."], "notes_on_the_results": {"doubts": ["Cu(acac)2* moves distant atoms of the slab or the layer by up to 1.19 Å, so its energy may include a change of the face itself.", "In rev-vdW-DF2 1 of 4 starts of Cu(acac)2* didn't stay as they were. The lowest of those became Cu(acac)* + acac*, 0.20 eV above the given state, which may be short-lived.", "On PET-MAD 40 of 112 starts of Cu(acac)2* broke up, so it may split as it lands. Its state is only the lowest that stayed whole.", "Cu(acac)2* on the clean face moves an atom of the slab by 0.89 Å, so it doesn't simply lie on the face as that was cut.", "On PET-MAD 29 of 64 starts of Cu(acac)2* on the clean face broke up, so it may split as it lands. Its state is only the lowest that stayed whole.", "The top moves distant atoms of the slab or the layer by up to 0.92 Å, so its energy may include a change of the face itself.", "The top is taken against the reactant's rearranged layer too.", "The layer itself may not last. In rev-vdW-DF2 a structure of it in which one of the slab's atoms left its site lay 0.98 eV lower, and was set aside.", "The clean face's top moves an atom of the slab by 0.88 Å, so it doesn't simply lie on the face as that was cut."]}, "run_times": ["a search for a fragment's layers with the learned potential PET-MAD (153 atoms): 6,309 s on 16 vCPUs (AMD EPYC).", "anneals by molecular dynamics, and relaxations with a learned potential, and not DFT (150 atoms): 49 s on one shared H100.", "relaxations with a learned potential, and not DFT (150 atoms): 2 s on one shared H100.", "rev-vdW-DF2 relaxation of a slab in our DFT code, 5 runs (150 atoms): 393 to 1,062 s each on 16 vCPUs (AMD EPYC, Intel Xeon).", "a run of our DFT code that needed more memory, 4 runs (150 to 179 atoms): 242 to 930 s each on 16 vCPUs (AMD EPYC, Intel Xeon).", "rev-vdW-DF2 single point on a slab in our DFT code, with a search for lower electronic states, 4 runs (150 to 179 atoms): 225 to 838 s each on 32 vCPUs (Intel Xeon).", "a search for a fragment's poses with the learned potential PET-MAD (179 atoms): 4,799 s on 16 vCPUs (Intel Xeon).", "a search for a step's saddles with the learned potential PET-MAD, 3 runs (179 atoms): 4,440 to 6,180 s each on 16 vCPUs (Intel Xeon).", "rev-vdW-DF2 search for a saddle and its ends in our DFT code, with the learned potential PET-MAD choosing the steps, 2 runs (179 atoms): 8,535 to 12,080 s each on 16 vCPUs (Intel Xeon).", "r²SCAN+rVV10 single point on a slab in our DFT code, with a search for lower electronic states, 3 runs (150 to 179 atoms): 317 to 1,057 s each on 16 vCPUs (AMD EPYC, Intel Xeon).", "optB88-vdW single point on a slab in our DFT code, with a search for lower electronic states, 3 runs (150 to 179 atoms): 139 to 243 s each on 16 vCPUs (Intel Xeon).", "RPBE single point on a slab in our DFT code, with a search for lower electronic states, 3 runs (150 to 179 atoms): 112 to 173 s each on 16 vCPUs (AMD EPYC, Intel Xeon).", "rev-vdW-DF2 single point on a slab in our DFT code, with a search for lower electronic states, 2 runs (150 atoms): 117 to 130 s each on 16 vCPUs (Intel Xeon).", "rev-vdW-DF2 force constants of an adsorbate by finite differences in our DFT code, 5 runs (179 atoms): 1,462 to 7,073 s each on 16 vCPUs (AMD EPYC, Intel Xeon)."]}